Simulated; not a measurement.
{"formula": "K4TlCe3Se8", "space_group": "R-3m", "property": "magnetic ground state among collinear orders", "method": {"name": "r²SCAN+rVV10", "program": "dft", "known_error": "On compounds of Ce, Yb and the actinides in our tests, it told rightly whether a magnet has a net moment or is an antiferromagnet in 29 of 41, and gave moments to 30 of 43 that have no magnetic order. Its competing phases and elements may have used any of our builds. Put on one zero, their energies agreed within 0.13 meV per atom in nine of ten, but about one magnetic run in fifty ended in another state."}, "notes": ["The moments are spins alone, and a site's is that within a sphere whose radius is about 0.4 of its atom's shortest bond.", "The values with spin–orbit coupling rest on a further run, with no atom moved and the spins started along c. All the others leave it out. A small change in Ce's spin doesn't show that the coupling matters little.", "The polarisation is averaged over about 0.1 eV.", "r²SCAN leaves the 4f electron of trivalent Ce at the Fermi level, which can make an insulator a metal. A partly filled 4f shell has several states in r²SCAN, and a calculation can end in one that is up to 0.1 eV per atom above the lowest.", "r²SCAN+rVV10 can give a metal moments that are too large, or that the real one lacks, and can choose the wrong order.", "The moment on Ce is the spin alone, without the orbital moment, which opposes the spin and is usually larger."], "caution": "Some of these results are doubtful; see the notes after them.", "values": {"magnetic_order": "ferromagnetic", "kind_of_order_is_decided_in_this_method": false, "net_moment_μB_per_formula_unit": 2.32, "magnetisation_T": 0.055, "site_moments_μB": {"Ce": 0.79}, "spin_polarisation_at_fermi_level_percent": 86, "with_spin_orbit": {"sizes_of_spin_moments_μB": {"Ce": 0.78}, "net_spin_moment_μB_per_formula_unit": 2.36}, "without_it_on_the_same_k_points": {"sizes_of_spin_moments_μB": {"Ce": 0.8}, "net_spin_moment_μB_per_formula_unit": 2.4}, "list_of_orders": [{"order": "spins opposed in none of the Ce–Ce pairs at 4.32 Å and all at 7.95 Å", "energy_meV_per_magnetic_atom": -67}, {"order": "spins opposed in 2/3 of the Ce–Ce pairs at 4.32 Å and 2/3 at 7.95 Å", "energy_meV_per_magnetic_atom": -65}, {"order": "parallel spins", "energy_meV_per_magnetic_atom": 0}, {"order": "spins opposed in 2/3 of the Ce–Ce pairs at 4.32 Å and 1/3 at 7.95 Å", "energy_meV_per_magnetic_atom": 1.2}]}, "structure": {"cell": {"a": 8.647, "c": 22.638}, "sites": [["K", "3a", 0, 0, 0], ["K", "9e", 0.5, 0, 0], ["Tl", "3b", 0, 0, 0.5], ["Ce", "9d", 0.5, 0, 0.5], ["Se", "6c", 0, 0, 0.2376], ["Se", "18h", 0.1627, 0.8373, 0.0959]], "relaxed_in": "r²SCAN+rVV10", "starting_structure": "a calculated one from the Alexandria database"}, "ground_state": {"method": "r²SCAN+rVV10", "program": "dft", "energy_above_hull_meV_per_atom": 28}, "notes_on_the_results": {"notes": ["By their coarse meshes of k-points, the list's energies can be several meV off.", "The magnetic order is undecided, since the lowest states are too close to rank with confidence. One of them has opposed spins and no net moment, and the values are for another.", "No state is clearly lower than this one, of those found from five collinear starts. The list's distances and energies, per Ce, are from rougher runs with fewer k-points, on the structure relaxed from parallel spins. With the full k-points, and relaxed only where that promised a gain, the best other state lies 0.3 meV per Ce lower. That is so slight that parallel spins are shown by convention. The list leaves out the state without moments, which lies at +188.", "The rougher runs and the final ones disagree by far more than their k-points explain, so they probably reached different fillings of the orbitals. So the differences from parallel spins in the list aren't couplings of the spins, and the order is in doubt.", "The ground state's Fermi level lies about 0.3 eV below a gap of about 0.5 eV, with 2 holes between them for every 16 atoms. It isn't a half-metal: the majority spin has a gap of 0.60 eV, but the Fermi level lies 0.19 eV below it."]}}